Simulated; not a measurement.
{"formula": "CaB4O7", "space_group": "P2_1/c", "property": "relaxed structure and ground state", "method": {"name": "r²SCANh", "program": "dft", "in_general": "The crystal is relaxed with density functional theory in a plane-wave PAW code, using r²SCANh, a hybrid of r²SCAN with a tenth of exact exchange, with spin. DFT starts from a learned potential's guess (PET-MAD or PET-OMat) where that lies near the starting structure, and from the starting structure too where the guess goes far. A few collinear magnetic orders are tried wherever a moment survives, and the relaxation keeps the starting symmetry unless such an order lowers it. All this is at 0 K, for perfectly ordered crystals, without zero-point energy, spin–orbit coupling, a Hubbard U or long-range dispersion forces. Here r²SCAN relaxes each crystal first and searches its magnetic orders. r²SCANh then relaxes it again on a coarser k-mesh, and its energy is corrected to the usual mesh by the change that r²SCAN shows between the two. That leaves an error of about 2 meV per atom in an insulator, and up to 20 in a metal. Where both functionals give a crystal no moments and a gap of over 0.15 eV, and r²SCAN shows that the coarser mesh displaces its structure, that is corrected in the same way."}, "values": {"volume_Å3_per_atom": 9.82, "density_g_per_cm3": 2.75, "formation_energy_eV_per_atom": -2.826, "band_gap_eV": 7.32, "least_direct_gap_eV": 7.32, "magnetic_order": "none"}, "structure": {"cell": {"a": 7.794, "b": 9.864, "c": 14.367, "beta": 121.4}, "sites": [["Ca", "4e", 0.0148, 0.1167, 0.3464], ["Ca", "4e", 0.3611, 0.081, 0.0645], ["B", "4e", 0.0831, 0.5694, 0.6809], ["B", "4e", 0.1261, 0.7096, 0.5504], ["B", "4e", 0.2237, 0.1086, 0.8018], ["B", "4e", 0.2246, 0.1793, 0.2087], ["B", "4e", 0.2749, 0.6725, 0.8676], ["B", "4e", 0.2902, 0.5853, 0.0345], ["B", "4e", 0.302, 0.1076, 0.6531], ["B", "4e", 0.4364, 0.7076, 0.5412], ["O", "4e", 0.0085, 0.148, 0.9263], ["O", "4e", 0.072, 0.0257, 0.8018], ["O", "4e", 0.1226, 0.6525, 0.0434], ["O", "4e", 0.1523, 0.2492, 0.2626], ["O", "4e", 0.1979, 0.0474, 0.1782], ["O", "4e", 0.2176, 0.5772, 0.9155], ["O", "4e", 0.2181, 0.6696, 0.7605], ["O", "4e", 0.26, 0.637, 0.5383], ["O", "4e", 0.2704, 0.0377, 0.7248], ["O", "4e", 0.31, 0.0543, 0.5696], ["O", "4e", 0.3167, 0.248, 0.6628], ["O", "4e", 0.387, 0.719, 0.4269], ["O", "4e", 0.3995, 0.1109, 0.9104], ["O", "4e", 0.4676, 0.6642, 0.0917]], "relaxed_in": "r²SCANh", "starting_structure": "a measured one from the Crystallography Open Database", "before_relaxation": {"space_group": "P2_1/c", "cell": {"a": 7.85, "b": 9.95, "c": 14.381, "beta": 120.96}, "sites": [["Ca", "4e", 0.0176, 0.1179, 0.3476], ["Ca", "4e", 0.3633, 0.0809, 0.0667], ["B", "4e", 0.083, 0.568, 0.681], ["B", "4e", 0.131, 0.709, 0.551], ["B", "4e", 0.221, 0.108, 0.802], ["B", "4e", 0.224, 0.18, 0.208], ["B", "4e", 0.278, 0.673, 0.869], ["B", "4e", 0.29, 0.586, 0.035], ["B", "4e", 0.303, 0.106, 0.654], ["B", "4e", 0.436, 0.707, 0.541], ["O", "4e", 0.008, 0.147, 0.926], ["O", "4e", 0.069, 0.025, 0.802], ["O", "4e", 0.121, 0.654, 0.044], ["O", "4e", 0.149, 0.25, 0.261], ["O", "4e", 0.197, 0.049, 0.178], ["O", "4e", 0.219, 0.577, 0.916], ["O", "4e", 0.221, 0.668, 0.761], ["O", "4e", 0.259, 0.637, 0.538], ["O", "4e", 0.272, 0.037, 0.725], ["O", "4e", 0.31, 0.054, 0.57], ["O", "4e", 0.317, 0.248, 0.663], ["O", "4e", 0.386, 0.719, 0.426], ["O", "4e", 0.397, 0.11, 0.912], ["O", "4e", 0.471, 0.665, 0.093]]}}, "measured": ["The calculation began from the structure of COD 1531019 (Zayakina and Brovkin, Kristallografiya, 1977)."], "notes_on_the_results": {"notes": ["Relaxed CaB₄O₇: space group P2_1/c, 96 atoms in the primitive cell, 9.82 Å³ per atom, 2.75 g/cm³", "Neighbours: Ca1 has 8 O at 2.34 to 2.88 Å. Ca2 has 8 O (7 at 2.25 to 2.56 and 1 at 3.12 Å) [1 more O at 3.28 Å]. B1, B3, B6 and B8 have 4 O at 1.41 to 1.53 Å. B2, B4, B5 and B7 have 3 O at 1.34 to 1.40 Å. O1 and O13 have 2 B at 1.40 to 1.53 Å (117 to 129° apart) and 2 Ca at 2.40 to 2.60 Å. O2, O4, O5, O6, O11 and O12 have 2 B at 1.35 to 1.51 Å (118 to 138° apart) and 1 Ca at 2.34 to 2.56 Å. O3 and O8 have 2 B (1 at 1.35 to 1.36 and 1 at 1.52 to 1.53 Å) (117 to 120° apart) and 1 Ca at 2.25 to 2.35 Å. O7 and O10 have 2 B at 1.34 to 1.46 Å (125 to 130° apart) and 1 Ca at 2.68 to 2.88 Å. O9 has 2 B at 1.36 and 1.51 Å (122° apart) and 2 Ca at 2.44 and 3.12 Å. O14 has 2 B at 1.41 and 1.42 Å (110° apart). The shortest Ca–B distance is 2.84 Å and Ca–Ca 3.85 Å.", "Formation energy: −2.826 eV per atom, from fcc Ca (space group Fm-3m), α-rhombohedral B (space group R-3m) and O₂ molecules.", "Magnetism: no moments.", "r²SCAN had relaxed the crystal to 9.88 Å³ per atom.", "Band gap (r²SCANh): 7.32 eV, direct, at Γ. On this structure r²SCAN's gap is 6.40 eV, and direct."]}, "run_times": {"this_calculation": ["The learned potential PET-MAD, first guess at the structure, which DFT may not use (96 atoms): 63 s on 4 vCPUs (AMD EPYC).", "r²SCAN single point, 3 runs (96 atoms): from 21 s (12 k-points, spin-polarised) to 54 s (54 k-points) on 16 vCPUs (AMD EPYC), summing to 1.7 min.", "r²SCAN single point (96 atoms, 4 k-points): 21 s on 4 vCPUs (Intel Xeon).", "r²SCAN relaxation (96 atoms, 12 k-points, 6 steps): 23 s on 16 vCPUs (AMD EPYC).", "r²SCANh relaxation (96 atoms, 4 k-points, 5 steps): 83 s on 32 vCPUs (Intel Xeon).", "r²SCAN single point with band energies, 2 runs (96 atoms, 12 k-points): 26 s (bands at 5 k-points) and 74 s (bands at 55 k-points) on 16 vCPUs (Intel Xeon).", "r²SCANh single point (96 atoms, 8 k-points): 54 s on 32 vCPUs (Intel Xeon).", "Together these used 2.3 vCPU-hours."]}}